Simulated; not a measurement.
{"formula": "LiTl2MoF6", "space_group": "Fm-3m", "property": "a calculation that gave no result", "of": {"calculation": "magnetocrystalline anisotropy", "settings": {"functional": "r2SCAN", "self-consistent": false}}, "method": {"name": "magnetocrystalline anisotropy, for the crystal as relaxed in r²SCAN+U (U = 2.7 eV on Mo)", "program": "dft"}, "notes": ["The remaining notes are on the crystal's structure and ground state.", "The gap in r²SCAN+U may be too narrow, but a U on Mo or W can also open a gap in a crystal that is really a metal.", "r²SCAN+U can choose the wrong magnetic order, or give one to a crystal that really has none."], "caution": "The crystal's structure or ground state is in some doubt; see the notes after the results.", "structure": {"cell": {"a": 8.361}, "sites": [["Li", "4a", 0, 0, 0], ["Tl", "8c", 0.25, 0.25, 0.25], ["Mo", "4b", 0.5, 0.5, 0.5], ["F", "24e", 0.2518, 0, 0]], "relaxed_in": "r²SCAN+U (U = 2.7 eV on Mo)", "starting_structure": "a calculated one from the Alexandria database"}, "ground_state": {"method": "r²SCAN+U", "program": "dft", "energy_above_hull_meV_per_atom": 0, "magnetic_order": "ferromagnetic", "kind_of_order_is_decided_in_this_method": false}, "notes_on_the_results": {"notes": ["It gave no orbital moments. In r²SCAN the spin moments within atomic spheres are Mo 1.73, F 0.04 μB. This calculation leaves out the U, so its moments and gap differ from the ground state's. The net spin moment gives μ₀M = 0.24 T. Without spin–orbit coupling, and on a rough k-mesh, the gap is about 2.3 eV. The crystal and its order are cubic, so to second order in the coupling no direction is favoured. The fourth-order constant that is left isn't calculated. No orbital moments are given, since they come from second variation, which fails for this crystal. The finest k-mesh has 64 points, with a smearing of 0.05 eV.", "The remaining notes are on the crystal's structure and ground state.", "The magnetic order is undecided, since the lowest states are too close to rank with confidence.", "The gap depends on the order: in r²SCAN+U and on the same k-points, another state, with opposed spins and no net moment, has a gap that is 0.06 eV wider."]}, "run_times": {"this_calculation": ["r²SCAN single point with force-theorem magnetic anisotropy, stopped by an error (10 atoms, 4×4×4 k-mesh, spin-polarised): 8 s on 16 vCPUs (Intel Xeon).", "r²SCAN single point (10 atoms, 4×4×4 k-mesh, spin-polarised): 10 s on 4 vCPUs (Intel Xeon).", "Together these used 2.8 vCPU-minutes."]}}